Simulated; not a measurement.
{"formula": "BaSrOTe", "space_group": "P4/nmm", "property": "refractive index and optical absorption", "method": {"name": "r²SCAN+rVV10 by independent particles, moved to HSE06's gap, without excitons, local fields, phonons or spin–orbit coupling", "program": "dft", "known_error": "In our tests on 54 crystals with direct gaps over 1.2 eV, it missed the refractive index measured below the gap by 3% on average, while Abbe numbers were about a quarter too high, and absorption near the edge was often only half the measured."}, "notes": ["If p, d or f levels of Te form a band edge, spin–orbit coupling mixes them, which can brighten a weak or forbidden transition, though not one that parity forbids, and can shrink the spread between polarisations.", "The onsets share the error of HSE06's gap. In our tests on 150 semiconductors to which it gave 1 to 4 eV, HSE06 missed the measured gap by 0.3 eV on average, and was up to about 1 eV too narrow in ionic ones.", "The remaining notes are on the crystal's structure and ground state.", "The gap in r²SCAN+rVV10 is typically 20 to 30% too narrow, by our tests.", "With spin–orbit coupling a gap in r²SCAN+rVV10 is usually too narrow, so it needn't be nearer the real one than the gap without."], "caution": "Some of these results are doubtful; see the notes after them.", "structure": {"origin_choice": 2, "cell": {"a": 4.876, "c": 9.832}, "sites": [["Ba", "2c", 0.25, 0.25, 0.3284], ["Sr", "2a", 0.75, 0.25, 0], ["O", "2c", 0.25, 0.25, 0.0764], ["Te", "2c", 0.25, 0.25, 0.706]], "relaxed_in": "r²SCAN+rVV10", "starting_structure": "a calculated one from the Open Quantum Materials Database"}, "values": {"refractive_index_at_long_wavelengths": 2.21, "electronic_permittivity": 4.88, "refractive_index_at_589_nm": 2.35, "refractive_index_at_589_nm_by_polarisation": {"across c": 2.39, "along c": 2.27}, "birefringence_at_long_wavelengths": 0.074, "birefringence_at_589_nm": 0.125, "abbe_number": null, "onset_of_direct_absorption_at_1_per_μm_eV": 2.65, "onset_above_band_gap_eV": 0.2, "onset_of_direct_absorption_at_10_per_μm_eV": 3.44, "direct_absorption_at_589_nm_per_μm": 0, "efficiency_of_an_ideal_solar_cell_0.5_μm_thick_by_direct_absorption_percent": 8.9}, "ground_state": {"method": "r²SCAN+rVV10", "program": "dft", "energy_above_hull_meV_per_atom": 46, "magnetic_order": "none"}, "notes_on_the_results": {"notes": ["Every transition is moved up by 0.51 eV, which makes the least direct gap 2.45 eV, as in HSE06. That is also its band gap.", "The transition across r²SCAN+rVV10's least direct gap, at Γ, is forbidden or nearly so: its Kane energy 2|p|²/m is under 0.01 eV. The first transition at that point whose mean Kane energy is 1 eV or more lies 0.18 eV higher.", "Some polarisation reaches 1 per μm at 2.63 eV, and at 3.52 eV all of them do, a spread of 0.89 eV. By axis, it is first reached at 2.63 eV across c and 3.52 eV along c.", "Up to 9 eV, the mean ε₂, smoothed, has a peak of 7.9 at 6.0 eV.", "The mean index rises by 0.1604 from 656 to 486 nm, for an Abbe number of 8.4, which doesn't count, since the crystal absorbs at or near those wavelengths.", "Sunlight (AM1.5G) offers 6.9 mA/cm² above the band gap of 2.45 eV, of which a film 500 nm thick on a mirror, with no reflection at its front, absorbs 4.5. With only the radiative loss of a perfect absorber with that gap, a film's efficiency would be 8.9%.", "Spin–orbit coupling, which is left out, narrows the least direct gap by 0.23 eV, and may move the onsets by as much."]}, "run_times": {"this_property": ["HSE06 single point with band energies (8 atoms, 75 k-points, bands at 4 k-points): 22 s on 16 vCPUs (AMD EPYC).", "r²SCAN+rVV10 single point with independent-particle optics, 2 runs (8 atoms, 64 k-points): 16 s (1 k-point for the optics, 36 empty bands) and 1.7 min (62 empty bands) on 4 vCPUs (AMD EPYC).", "Together these used 14 vCPU-minutes."]}}